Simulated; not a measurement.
{"formula": "Ga3AlP4", "space_group": "P-43m", "property": "band gap", "method": {"name": "HSE06, without phonons or spin–orbit coupling, but for the values that name the coupling", "program": "dft", "known_error": "In our tests on 150 semiconductors to which it gave 1 to 4 eV, HSE06 missed the measured gap by 0.3 eV on average, and was up to about 1 eV too narrow in ionic ones."}, "notes": ["HSE06's band edges were sought on its k-mesh, at points where the ground state's bands lie at or near their edges, and where its own levels pointed to a narrower gap. So a place that symmetry doesn't fix is usually taken from those bands, and is only rough.", "Coordinates of k are in the reciprocal axes of the conventional cell."], "values": {"band_gap_eV": 2.29, "gap_type": "indirect, but nearly direct", "valence_top_at": "Γ", "conduction_bottom_at": "near k = (0.12, 0, 0)", "least_direct_gap_eV": 2.31, "least_direct_gap_at": "Γ", "band_gap_with_spin_orbit_eV": 2.27}, "structure": {"cell": {"a": 5.46}, "sites": [["Ga", "3c", 0, 0.5, 0.5], ["Al", "1a", 0, 0, 0], ["P", "4e", 0.25, 0.25, 0.25]], "relaxed_in": "r²SCAN", "starting_structure": "an ordered model of a disordered alloy, made by putting other elements into a structure from the Materials Project or the Crystallography Open Database and relaxing it with the learned potential PET-OMat"}, "ground_state": {"method": "r²SCAN", "program": "dft", "energy_above_hull_meV_per_atom": 3, "band_gap_eV": 1.88, "magnetic_order": "none"}, "notes_on_the_results": {"notes": ["At their nearest, the two edges' k-points lie 0.14 Å⁻¹ apart.", "The gap with spin–orbit coupling is HSE06's, less the 0.02 eV that the coupling takes from the gap in r²SCAN on this structure."]}, "run_times": {"this_property": ["HSE06 single point with band energies (8 atoms, 54 k-points, bands at 2 k-points): 10 s on 16 vCPUs (AMD EPYC).", "r²SCAN+SOC single point with band energies (8 atoms, 54 k-points, with a search for the band edges over many further k-points): 10 s on 16 vCPUs (AMD EPYC).", "Together these used 5.3 vCPU-minutes.", "Of these, the runs added for a study of the band edges with spin–orbit coupling (methods run: r²SCAN+SOC) used 2.7 vCPU-minutes.", "A calculation may also rest on runs that weren't added for it."]}}